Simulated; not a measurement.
{"formula": "CuBSeS", "space_group": "Cc", "property": "Seebeck coefficient against doping and temperature", "of": {"carriers": "holes"}, "method": {"name": "Boltzmann equation at a constant relaxation time, on HSE06's bands with spin–orbit coupling, as our own script fitted them to its levels and r²SCAN's", "program": "The DFT code and BoltzTraP2 26.3.1"}, "notes": ["BoltzTraP2 interpolated the bands from 398 k-points that symmetry leaves distinct, and misses further points near the edges by about 1 meV.", "Each mass is that of one parabolic band with as many holes and the same conductivity or Seebeck coefficient.", "The values without an axis are for grains of all orientations side by side. In so low a symmetry the axes are the conductivity's principal ones, which are found anew at each doping and temperature.", "While one sign of carrier conducts, the coefficient depends on how the relaxation time changes with energy, and not on its length. The second set of values has scattering in proportion to the density of states, which in doped crystals missed measurements by more, nearly always falling short, and sometimes had the wrong sign.", "Doping only moves the Fermi level in the static crystal's bands, which is crude at 10²¹ per cm³. Phonon drag and polarons are left out, and whether the crystal can be so doped or so heated isn't calculated.", "The remaining notes are on the crystal's structure and ground state.", "r²SCAN puts Cu's and Ag's filled d levels too high, so such a compound's gap is typically 0.6 to 1.1 eV too narrow, and can close."], "caution": "Some of these results are doubtful; see the notes after them.", "values": {"net_doping_per_cm3": [1e+18, 1e+19, 1e+20, 1e+21], "seebeck_coefficient_microvolt_per_K": {"300 K": [421, 232, 92, 42], "600 K": [538, 344, 174, 88], "900 K": [626, 429, 248, 126]}, "seebeck_coefficient_with_scattering_by_density_of_states_microvolt_per_K": {"300 K": [352, 166, 36, -12], "600 K": [451, 256, 86, -12], "900 K": [519, 322, 138, 7]}, "seebeck_coefficient_by_axis_microvolt_per_K": {"best conducting": {"300 K": [420, 231, 91, 32], "600 K": [534, 339, 168, 64], "900 K": [611, 414, 230, 95]}, "second": {"300 K": [427, 237, 98, 52], "600 K": [550, 356, 188, 107], "900 K": [648, 451, 270, 148]}, "third": {"300 K": [411, 222, 85, 83], "600 K": [540, 346, 189, 162], "900 K": [675, 480, 308, 204]}}, "conductivity_over_relaxation_time_1e18_per_ohm_m_s": {"300 K": [0.066, 0.64, 5.5, 33], "600 K": [0.055, 0.54, 4.9, 31], "900 K": [0.044, 0.43, 4.0, 28]}, "conductivity_over_relaxation_time_by_axis_1e18_per_ohm_m_s": {"best conducting": {"300 K": [0.14, 1.4, 12, 64], "600 K": [0.12, 1.1, 10, 56], "900 K": [0.088, 0.87, 7.9, 47]}, "second": {"300 K": [0.04, 0.4, 3.7, 27], "600 K": [0.036, 0.36, 3.4, 26], "900 K": [0.031, 0.31, 3.0, 24]}, "third": {"300 K": [0.018, 0.17, 1.3, 9.6], "600 K": [0.014, 0.14, 1.2, 11], "900 K": [0.012, 0.12, 1.2, 12]}}, "fermi_level_below_the_valence_band_top_eV": {"300 K": [-0.06, 0.01, 0.12, 0.34], "600 K": [-0.19, -0.06, 0.08, 0.32], "900 K": [-0.35, -0.17, 0.02, 0.27]}, "conductivity_mass_in_electron_masses": {"300 K": [0.43, 0.44, 0.51, 0.85], "600 K": [0.51, 0.52, 0.57, 0.91], "900 K": [0.64, 0.65, 0.7, 1.0]}, "seebeck_mass_in_electron_masses": {"300 K": [0.57, 0.58, 0.7, 1.4], "600 K": [0.71, 0.72, 0.82, 1.5], "900 K": [0.93, 0.94, 1.0, 1.6]}, "highest_power_factor_over_relaxation_time_1e10_W_per_m_K2_s": {"300 K": 5.9, "600 K": 24, "900 K": 44}, "doping_at_that_power_factor_per_cm3": {"300 K": 1e+21, "600 K": 1e+21, "900 K": 1e+21}, "seebeck_coefficient_at_that_power_factor_microvolt_per_K": {"300 K": 42, "600 K": 88, "900 K": 126}, "with_a_coefficient_of_at_least_100_microvolt_per_K": {"highest_power_factor_over_relaxation_time_1e10_W_per_m_K2_s": {"300 K": 4.7, "600 K": 21}, "doping_at_that_power_factor_per_cm3": {"300 K": 8e+19, "600 K": 6e+20}, "seebeck_coefficient_at_that_power_factor_microvolt_per_K": {"300 K": 102, "600 K": 100}}, "gap_of_these_bands_eV": 2.36}, "structure": {"cell": {"a": 7.272, "b": 7.272, "c": 5.846, "beta": 127.08}, "sites": [["Cu", "4a", 0, 0.137, 0], ["B", "4a", 0.0228, 0.385, 0.5011], ["Se", "4a", 0.165, 0.1479, 0.7502], ["S", "4a", 0.1161, 0.4019, 0.2516]], "relaxed_in": "r²SCAN", "starting_structure": "a calculated one from the Open Quantum Materials Database"}, "ground_state": {"method": "r²SCAN", "program": "dft", "energy_above_hull_meV_per_atom": 35, "magnetic_order": "none"}, "notes_on_the_results": {"notes": ["The bands are r²SCAN's, corrected by a fit to HSE06's own levels at 58 k-points. Near the edges the fit misses a point that is left out of it by about 3 meV, on average.", "The bands have a gap of 2.36 eV, against a gap of 1.64 eV in r²SCAN with spin–orbit coupling.", "Within 0.3 eV of their top, the valence bands have maxima at Γ (one valley).", "The highest power factor is sought among the dopings of 10¹⁷ to 10²¹ per cm³ that give the coefficient the carriers' own sign, and leave the Fermi level within 0.5 eV of the gap. At 300, 600 and 900 K it is still rising at one of those limits. At 300 and 600 K its coefficient is under 100 μV/K in size, so the carriers' own conduction of heat would leave a poor thermoelectric."], "on_the_method": {"known_error": "In our only tests with gaps over 1 eV in r²SCAN, on three oxides and TiCoSb, whose gaps reach 2.2 eV, it fell short of all 14 measured coefficients, typically by a third."}}, "run_times": {"this_property": ["r²SCAN+SOC single point with band energies, 7 runs (8 atoms, 75 k-points): from 11 s (bands at 13 k-points) to 26 s (bands at 79 k-points) on 16 vCPUs (AMD EPYC), summing to 2.2 min.", "r²SCAN+SOC single point with band energies, 2 runs (8 atoms, 75 k-points): 23 s (bands at 5 k-points) and 23 s (bands at 4 k-points) on 4 vCPUs (AMD EPYC).", "Gaussian-process model of a hybrid's correction to the bands, 3 runs: 2 s each on 4 vCPUs (AMD EPYC), summing to 6 s.", "HSE06+SOC single point with band energies, 2 runs (8 atoms, 32 k-points, light settings): 1.9 min (bands at 20 k-points) and 2.2 min (bands at 25 k-points) on 16 vCPUs (AMD EPYC).", "BoltzTraP2, band interpolation and Boltzmann transport (8 atoms, 14 bands, 398 irreducible k-points): 41 s on 4 vCPUs (AMD EPYC).", "BoltzTraP2, band interpolation and search for valleys (8 atoms, 14 bands, 398 irreducible k-points): 23 s on 4 vCPUs (AMD EPYC).", "Together these used 1.8 vCPU-hours."]}}